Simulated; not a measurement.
{"formula": "LuAg2", "space_group": "I4/mmm", "property": "relaxed structure and ground state", "method": {"name": "revPBE+D3", "program": "dft", "in_general": "The crystal is relaxed with density functional theory in a plane-wave PAW code, using revPBE+D3, with spin. That is revPBE, a GGA functional, with the D3(BJ) correction for dispersion forces. DFT starts from a learned potential's guess (PET-MAD or PET-OMat) where that lies near the starting structure, and from the starting structure too where the guess goes far. A few collinear magnetic orders are tried wherever a moment survives, and the relaxation keeps the starting symmetry unless such an order lowers it. All this is at 0 K, for perfectly ordered crystals, without zero-point energy, spin–orbit coupling or a Hubbard U."}, "values": {"volume_Å3_per_atom": 19.44, "density_g_per_cm3": 11.13, "formation_energy_eV_per_atom": -0.301, "band_gap_eV": 0.0, "magnetic_order": "none"}, "structure": {"cell": {"a": 3.589, "c": 9.052}, "sites": [["Lu", "2a", 0, 0, 0], ["Ag", "4e", 0, 0, 0.3309]], "relaxed_in": "revPBE+D3", "starting_structure": "a calculated one from the Materials Project", "before_relaxation": {"space_group": "I4/mmm", "cell": {"a": 3.638, "c": 9.055}, "sites": [["Lu", "2a", 0, 0, 0], ["Ag", "4e", 0, 0, 0.3316]]}}, "notes_on_the_results": {"notes": ["Relaxed LuAg₂: space group I4/mmm, 3 atoms in the primitive cell, 19.44 Å³ per atom, 11.13 g/cm³", "Neighbours: Lu has 10 Ag (8 at 2.96 and 2 at 2.99 Å) and 4 Lu at 3.59 Å. Ag has 5 Ag (4 at 2.93 and 1 at 3.06 Å) and 5 Lu (4 at 2.96 and 1 at 2.99 Å).", "Formation energy: −0.301 eV per atom, from hcp Lu (space group P6_3/mmc) and fcc Ag (space group Fm-3m).", "Magnetism: no moments. No lower state came from starting with parallel spins.", "Band gap (revPBE+D3): none, so it is a metal. The density of states at the Fermi level, averaged over about 0.1 eV, is 0.33 per eV per atom."]}, "run_times": {"this_calculation": ["revPBE+D3 single point, 4 runs (3 atoms): from 4 s (147 k-points, spin-polarised) to 7 s (576 k-points, spin-polarised, light settings) on 4 vCPUs (AMD EPYC), summing to 20 s.", "revPBE+D3 relaxation, 2 runs (3 atoms, 6 steps): 10 s (600 k-points) and 18 s (4,000 k-points) on 4 vCPUs (AMD EPYC).", "revPBE+D3 single point with band energies (3 atoms, 864 k-points, bands at 336 k-points): 16 s on 4 vCPUs (AMD EPYC).", "s-dftd3, D3 dispersion energies at several volumes (3 atoms): 1 s on 4 vCPUs (AMD EPYC).", "Together these used 4.3 vCPU-minutes."]}}